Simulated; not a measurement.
{"formula": "SrMg4Au2", "space_group": "P4_2/mnm", "property": "plasma frequency and Fermi velocity", "method": {"name": "r²SCAN", "program": "The DFT code and BoltzTraP2 26.3.1", "known_error": "In our tests on 28 metals, its plasma frequencies missed the measured ones by 13% in the median and were mostly too high, most of all in the magnets Fe and FeSn, at 1.7 and 2.6 times the measured."}, "notes": ["BoltzTraP2 interpolated the bands from 1134 irreducible k-points. The sums over the Fermi surface are at 300 K, without spin–orbit coupling. The plasma frequency is Drude's, unscreened. All electrons are taken to have one mean free path λ, which isn't calculated. Correlations that make electrons heavier are left out."], "values": {"plasma_frequency_eV": 4.71, "rms_fermi_velocity_1e5_m_per_s": 7.19, "resistivity_times_mean_free_path_1e-16_ohm_m2": 16.9, "lowest_plasma_frequency_eV": 4.25, "highest_plasma_frequency_eV": 5.53, "resistivity_times_mean_free_path_along_best_axis_1e-16_ohm_m2": 13.2, "resistivity_times_mean_free_path_along_worst_axis_1e-16_ohm_m2": 19.5}, "structure": {"cell": {"a": 8.471, "c": 4.459}, "sites": [["Sr", "2a", 0, 0, 0], ["Mg", "8i", 0.1614, 0.5879, 0], ["Au", "4f", 0.2798, 0.2798, 0]], "relaxed_in": "r²SCAN", "starting_structure": "a calculated one from the Alexandria database"}, "ground_state": {"method": "r²SCAN", "program": "dft", "energy_above_hull_meV_per_atom": 0, "magnetic_order": "none"}, "notes_on_the_results": {"notes": ["The plasma frequency is 4.25 eV in the ab plane and 5.53 along c, with a root mean square of 4.71. On their own k-mesh, these sums have 0.38 states per eV and atom at the Fermi level.", "The resistivity times λ is 19.5 × 10⁻¹⁶ Ω m² in the ab plane and 13.2 along c, with a harmonic mean of 16.9."]}, "run_times": {"this_property": ["r²SCAN single point with band energies, 9 runs (14 atoms, 160 k-points): from 7 s (bands at 36 k-points) to 55 s (bands at 1,134 k-points) on 16 vCPUs (AMD EPYC), summing to 3.7 min.", "BoltzTraP2, band interpolation and Boltzmann transport, 5 runs (14 atoms, 8 bands): from 6 s (36 irreducible k-points) to 19 s (1,134 irreducible k-points) on 4 vCPUs (AMD EPYC), summing to 49 s.", "Together these used 62 vCPU-minutes."]}}